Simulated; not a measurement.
{"formula": "La3BeScS7", "space_group": "P6_3", "property": "lattice thermal conductivity", "of": {"temperature_K": 600}, "method": {"name": "the phonons' Boltzmann equation with three-phonon, four-phonon and isotope scattering, and wave-like tunnelling between branches, on forces from r²SCAN", "program": "The DFT code, phono3py 4.13 and FourPhonon 1.3, with our own scripts for the force constants", "known_error": "In our test of r²SCAN near 300 K on 7 crystals with such strongly damped phonons, it was typically a factor of 1.4 from the measured value, and mostly too low."}, "notes": ["The crystal is taken as perfectly ordered, and any mixing of its elements on one kind of site, as in a solid solution, would usually lower the conductivity, and greatly if their masses differ widely.", "The conductivity is a mean over directions, for the perfect lattice as it is at 0 K, whether or not that survives to this temperature.", "The force constants were fitted to the forces in 58 randomly displaced supercells, with Born charges found by perturbation theory with r²SCAN.", "The strongest bonds set the cubic forces' share, which says little of a loosely held atom.", "The carriers' medians are weighted by the heat that each mode carries, and that of the free path needn't be the product of the other two. These medians follow whichever modes still carry the heat, so more scattering can raise them.", "Branches are counted from the lowest at each wavevector.", "The phonons' mesh has 225 wavevectors, and a listed mode's share of the heat is that of all its equivalent wavevectors together. The modes nearest Γ also stand for the longer waves that the mesh misses, so their shares, and those of the lowest frequencies, depend on the mesh.", "Tunnelling between branches is in the conductivity, and is left out of the shares of the heat and of the medians.", "An element's sites are numbered in the order in which the structure lists them.", "Wavevectors q are in the reciprocal axes of the conventional cell.", "The remaining notes are on the crystal's structure and ground state.", "The gap in r²SCAN is typically 20 to 30% too narrow, by our tests."], "caution": "Some of these results are doubtful; see the notes after them.", "values": {"conductivity_W_per_m_K": 1.2, "conductivity_by_axis_W_per_m_K": {"a": 1.0, "b": 1.0, "c": 1.7}, "isotopically_pure_conductivity_W_per_m_K": 1.2, "conductivity_in_100_nm_grains_W_per_m_K": 1.0, "conductivity_by_axis_within_one_100_nm_grain_W_per_m_K": {"a": 0.82, "b": 0.82, "c": 1.5}, "frequency_below_which_heat_is_carried_in_100_nm_grains_cm-1": {"50%": 45, "90%": 239}, "percent_of_heat_by_the_lowest_three_branches_in_100_nm_grains": 60, "lattice_thermal_diffusivity_mm2_per_s": 0.71, "isochoric_heat_capacity_MJ_per_m3_K": 1.74, "heat_carriers": {"median_free_path_nm": 17, "median_speed_km_per_s": 2.4, "median_lifetime_ps": 6.3, "percent_of_heat_capacity_that_carries_half_the_heat": 0.44}, "frequency_below_which_heat_is_carried_cm-1": {"50%": 38, "90%": 202}, "percent_of_heat_by_frequency_cm-1": {"0 to 50": 66, "50 to 100": 12, "100 to 150": 9, "150 to 200": 3, "200 to 250": 3, "250 to 300": 3, "over 300": 4}, "percent_of_heat_by_branch": {"1": 22, "2": 24, "3": 22, "4": 2, "5": 1, "6": 1, "7 to 72": 29}, "modes_that_carry_the_most_heat": [{"branch": 3, "at": "q = (1/5, 0, 0)", "equivalent_wavevectors": 6, "frequency_cm-1": 36, "speed_km_per_s": 4.3, "lifetime_ps": 10, "percent_of_heat": 8.1}, {"branch": 1, "at": "q = (1/5, 0, 1/9)", "equivalent_wavevectors": 12, "frequency_cm-1": 25, "speed_km_per_s": 2.4, "lifetime_ps": 18, "percent_of_heat": 7.1}, {"branch": 3, "at": "q = (1/5, 0, 1/9)", "equivalent_wavevectors": 12, "frequency_cm-1": 46, "speed_km_per_s": 4.1, "lifetime_ps": 5.9, "percent_of_heat": 6.8}, {"branch": 2, "at": "q = (1/5, 0, 0)", "equivalent_wavevectors": 6, "frequency_cm-1": 22, "speed_km_per_s": 2.7, "lifetime_ps": 22, "percent_of_heat": 6.8}, {"branch": 2, "at": "q = (1/5, 0, 1/9)", "equivalent_wavevectors": 12, "frequency_cm-1": 27, "speed_km_per_s": 2.6, "lifetime_ps": 12, "percent_of_heat": 5.7}, {"branch": 3, "at": "q = (0, 0, 1/9)", "equivalent_wavevectors": 2, "frequency_cm-1": 28, "speed_km_per_s": 4.5, "lifetime_ps": 23, "percent_of_heat": 5.4}, {"branch": 1, "at": "q = (1/5, 0, 0)", "equivalent_wavevectors": 6, "frequency_cm-1": 21, "speed_km_per_s": 2.6, "lifetime_ps": 14, "percent_of_heat": 4.1}, {"branch": 2, "at": "q = (1/5, 0, 2/9)", "equivalent_wavevectors": 12, "frequency_cm-1": 38, "speed_km_per_s": 2.3, "lifetime_ps": 7.2, "percent_of_heat": 2.0}], "heat_capacity_weighted_anharmonic_linewidth_percent_of_frequency": 4.3, "cubic_forces_at_classical_thermal_displacements_percent_of_harmonic": 24, "four_phonon_percent_of_heat_carrying_phonons_scattering": 10, "tunnelling_percent_of_conductivity": 27}, "structure": {"cell": {"a": 10.244, "c": 6.107}, "sites": [["La", "6c", 0.1398, 0.3942, 0], ["Be", "2b", "1/3", "2/3", 0.4121], ["Sc", "2a", 0, 0, 0.2916], ["S", "2b", "1/3", "2/3", 0.7605], ["S", "6c", 0.082, 0.2292, 0.5438], ["S", "6c", 0.1141, 0.5938, 0.2819]], "relaxed_in": "r²SCAN", "starting_structure": "a calculated one from the Materials Project"}, "ground_state": {"method": "r²SCAN", "program": "dft", "energy_above_hull_meV_per_atom": 59, "magnetic_order": "none"}, "notes_on_the_results": {"notes": ["The conductivity would be 9% higher without four-phonon scattering, and unchanged in the relaxation-time approximation.", "Our own correction for the longest sound waves, which phono3py's mesh samples poorly, gives 13% of the conductivity.", "The grains' walls are taken to scatter every phonon. The conductivity in grains includes 0.33 W/(m K) of tunnelling, which was calculated again with the walls' scattering added to the modes' widths. The values by axis within one grain include tunnelling.", "Tunnelling isn't calculated again for the mean values without four-phonon scattering and with one isotope of each element, but is held at 0.33 W/(m K).", "By the fitted force constants, the lowest optical mode at Γ is 55 cm⁻¹, with 65% of its kinetic energy on La and 27% on S (23% on S2); and the lowest mode of the waves that double the cell, at M, is 43 cm⁻¹, moving the atoms mostly perpendicular to c, with 67% of its kinetic energy on La and 28% on S (16% on S2). A mode can be low because its atoms are heavy, so these shares needn't show which atom is held most loosely.", "At 600 K its phonons are strongly damped. Heat then also shifts their frequencies, which is left out, and can change the value by a third or more.", "A separate calculation of its harmonic spectrum, by frozen waves, found no imaginary mode at its own wavevectors."]}, "run_times": {"this_property": ["Drawing of randomly displaced supercells: 2 s on 4 vCPUs (AMD EPYC).", "r²SCAN single point, 62 runs: from 12 s (72 atoms, 4 k-points) to 74 s (120 atoms, 9 k-points) on 16 vCPUs (AMD EPYC), summing to 27 min.", "r²SCAN DFPT permittivity and Born charges with their ground state (24 atoms, 45 k-points, further k-points of its own for the field's response): 5.1 min on 4 vCPUs (Intel Xeon).", "phono3py and FourPhonon, phonon Boltzmann transport with three-phonon scattering and randomly sampled four-phonon processes, after a fit of force constants to given forces (24 atoms, 225 three-phonon q-points): 2.7 min on 16 vCPUs (AMD EPYC).", "Together these used 8.4 vCPU-hours."]}}